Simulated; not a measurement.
{"reaction": "Ge(NH2)4 → Ge(NH2)3 + NH2", "what": "Loss of NH2 from tetraaminogermane as a radical, in the gas", "ligands": {"NH2": "amido"}, "about": "Each species is calculated as one uncharged molecule in vacuum, in its lowest form found, whatever its form in a real solid, liquid or vapour. Molecules are chosen to fill series, and some have never been made.", "series": ["Loss of NH2 from M(NH2)4 as a radical, in the gas", "Loss of X from Ge(NH2)3X as a radical, in the gas", "Loss of X from GeX4 as a radical, in the gas", "Loss of NH2 from Ge(NH2)3Z as a radical, in the gas", "Loss of NH2 from Ge(NH2)Z3 as a radical, in the gas", "Loss of NH2 from Ge(NH2)ₙMe₄₋ₙ as a radical, in the gas", "Loss of NH2 from Ge(NH2)ₙ(NMe2)₄₋ₙ as a radical, in the gas", "Loss of NH2 from Ge(NH2)ₙCl₄₋ₙ as a radical, in the gas"], "method": {"program": "The DFT code, in Gaussian basis sets, with all electrons and scalar relativity (X2C).", "structures": "Shapes, conformers and spins were searched with the learned potential OrbMol-v2. The lowest few of each spin were then relaxed in PBE0-D3(BJ), which also gave the harmonic vibrations. That used x2c-TZVPPall on C and H, and the energies' basis on other atoms.", "energies": "Single points on those structures, each with a search for lower electronic states, in x2c-TZVPPall (quadruple zeta from K on) with added diffuse functions, and with no counterpoise correction. Open shells are unrestricted, and so is a singlet where that lowers it. Each species has the spin that is lowest in ωB97M-V, which is the main method. ωB97M(2) is a double hybrid.", "CCSD(T)": "On restricted Hartree–Fock orbitals, in x2c-TZVPPall, plus MP2's change on going to x2c-QZVPPall with added diffuse functions. Hf to Hg instead have cc-pwCVTZ-PP and cc-pwCVQZ-PP, with core potentials. The valence is correlated, with any shells just under it, and the rest is frozen. It isn't extrapolated to a complete basis.", "thermal_terms": "An ideal gas at 1 bar, of rigid rotors with PBE0-D3(BJ)'s unscaled harmonic vibrations. The entropy of modes under about 100 cm⁻¹ is damped by Grimme's formula. Only one conformer counts, so entropies and free energies of floppy molecules are rough. All the methods share these terms, and the spin–orbit shift.", "charges_and_bond_orders": "Intrinsic charges and spin populations come from the DFT code's own form of intrinsic atomic orbitals, and bond orders are Wiberg–Mayer indices in similar orbitals.", "spin_orbit_coupling": "Only degenerate radicals' first-order lowering is counted, from their PBE0 orbitals, or for a free atom from the DFT code's built-in PBE atom."}, "check_against_measurements": "This reaction counts as unchecked, as the check had too few cases like it. On 36 measured main-group bond enthalpies (nearly all to H, halogens or alkyls, and none of them to Ga or In), ωB97M-V is off by a mean of 10 kJ/mol (3.1%), and passes the marks that were set beforehand.", "check_of_the_search": "Of 139 random reactions that were searched again, with 2.5 times the effort and other random starts, 0 of 263 species and 2 of 32 saddles came out over 4 kJ/mol lower. The largest fall in a barrier was 41 kJ/mol (13%). The reaction enthalpies moved by a mean of 0.1 kJ/mol (0.04%). That leaves out 1 whose repeat hadn't ended.", "products_less_reactants": {"enthalpy_at_298_K_kJ_per_mol": {"ωB97M-V": 367.3, "PBE0-D3(BJ)": 353.7, "r²SCAN-D4": 338.4, "ωB97M(2)": 377.4, "CCSD(T)": 375.2}, "agreement": "The 5 values agree on its sign. They span 39 kJ/mol, or 11% of ωB97M-V's.", "its_parts_kJ_per_mol": {"ωB97M-V electronic energy": 383.8, "spin–orbit shift": 0.0, "PBE0-D3(BJ) zero-point energy": -22.1, "heating to 298 K": 5.6}, "PBE0-D3(BJ)_entropy_at_298_K_J_per_mol_K": 180, "ωB97M-V_Gibbs_energy_at_1_bar_kJ_per_mol": {"298 K": 314, "500 K": 278, "700 K": 242}, "D3(BJ)_dispersion's_part_of_PBE0's_value_kJ_per_mol": 6.1}, "the_broken_bond_in_PBE0-D3(BJ)": {"ligand": "NH2", "distances_Å": {"Ge–N": 1.826}, "bond_order": 0.86, "relaxed_force_constant_N_per_m": 328, "ligand's_intrinsic_charge_e": -0.35, "ligand's_Bader_charge_e": -0.55, "electronic_energy_to_part_the_unrelaxed_fragments_kJ_per_mol": 390, "their_relaxation_afterwards_kJ_per_mol": {"the rest": -18, "the ligand": -3}}, "ceilings_on_the_rate": {"method": "A rough ceiling, as no path was searched: the equilibrium constant, times the rate at which the two products would rejoin if every collision of hard spheres 5 Å across did so, and at most kT/h. A barrier to rejoining, a change of spin or the need to line up makes the real rate lower, perhaps by powers of ten. It's the forward rate alone, in the high-pressure limit, so a small molecule at a reactor's pressure can be far slower, and a surface far faster. The rates aren't checked against measurements, and an error of 10 kJ/mol changes one 8-fold at 300 °C. The methods share their entropies, whose error can be tenfold too, and isn't in the spread.", "200 °C": {"log10_of_the_rate_per_s": {"ωB97M-V": -21.2, "PBE0-D3(BJ)": -19.7, "r²SCAN-D4": -18.0, "ωB97M(2)": -22.3, "CCSD(T)": -22.0}, "spread_across_methods_in_powers_of_ten": 4.3, "in_ωB97M-V": {"set_by": "the products' parting", "ΔH_kJ_per_mol": 367, "log10_of_the_prefactor_of_exp(−ΔH/RT)_per_s": 19.3}}, "300 °C": {"log10_of_the_rate_per_s": {"ωB97M-V": -14.1, "PBE0-D3(BJ)": -12.9, "r²SCAN-D4": -11.5, "ωB97M(2)": -15.1, "CCSD(T)": -14.9}, "spread_across_methods_in_powers_of_ten": 3.6, "in_ωB97M-V": {"set_by": "the products' parting", "ΔH_kJ_per_mol": 366, "log10_of_the_prefactor_of_exp(−ΔH/RT)_per_s": 19.2}}, "400 °C": {"log10_of_the_rate_per_s": {"ωB97M-V": -9.2, "PBE0-D3(BJ)": -8.2, "r²SCAN-D4": -7.0, "ωB97M(2)": -10.0, "CCSD(T)": -9.8}, "spread_across_methods_in_powers_of_ten": 3.0, "in_ωB97M-V": {"set_by": "the products' parting", "ΔH_kJ_per_mol": 365, "log10_of_the_prefactor_of_exp(−ΔH/RT)_per_s": 19.1}}}, "species": [{"species": "Ge(NH2)4", "name": "tetraaminogermane", "formula": "H8GeN4", "spin": "singlet", "starts_relaxed": {"by the learned potential": 32, "by DFT, until clearly higher": 1}, "in_PBE0-D3(BJ)": {"bonds_to_the_centre": [{"ligand": "NH2", "count": 4, "distances_Å": {"Ge–N": 1.826}, "bond_order": 0.86, "relaxed_force_constant_N_per_m": 328, "ligand's_intrinsic_charge_e": -0.35}], "angles_degrees": {"N–Ge–N": [103, 124]}, "centre's_charge_e": {"intrinsic": 1.39, "Bader": 2.21}, "dipole_moment_D": 0.0, "highest_filled_level_eV": -6.97, "orbital_gap_eV": 6.47, "zero_point_energy_kJ_per_mol": 275.3, "entropy_at_298_K_J_per_mol_K": 356, "strongest_harmonic_infrared_bands_[cm⁻¹,km/mol]": [[542, 707], [697, 112], [705, 120], [1566, 147], [3675, 63]], "atoms_Å": "Ge 0.000 0.000 0.000; N 0.398 0.860 1.560; H -0.316 0.790 2.270; H 1.291 0.612 1.959; N 1.487 0.296 -1.017; H 1.767 1.263 -1.078; H 1.444 -0.099 -1.945; N -1.656 0.651 -0.410; H -1.723 1.658 -0.405; H -2.045 0.294 -1.270; N -0.229 -1.806 -0.132; H -1.013 -2.169 0.391; H 0.594 -2.350 0.080"}}, {"species": "Ge(NH2)3", "name": "triamidogermanium", "formula": "H6GeN3", "spin": "doublet", "⟨S²⟩_in_ωB97M-V": 0.755, "starts_relaxed": {"by the learned potential": 32, "by DFT, until clearly higher": 1}, "in_PBE0-D3(BJ)": {"bonds_to_the_centre": [{"ligand": "NH2", "count": 3, "distances_Å": {"Ge–N": 1.847}, "bond_order": 0.95, "relaxed_force_constant_N_per_m": 284, "ligand's_intrinsic_charge_e": -0.31}], "angles_degrees": {"N–Ge–N": [105]}, "centre's_charge_e": {"intrinsic": 0.92, "Bader": 1.51}, "centre's_intrinsic_spin_population": 0.56, "dipole_moment_D": 1.58, "highest_filled_level_eV": -5.27, "orbital_gap_eV": 2.96, "zero_point_energy_kJ_per_mol": 202.9, "entropy_at_298_K_J_per_mol_K": 341, "strongest_harmonic_infrared_bands_[cm⁻¹,km/mol]": [[555, 172], [588, 209], [677, 115], [1561, 108], [3654, 53]], "atoms_Å": "Ge 0.000 0.000 0.000; N 0.364 -1.488 -1.032; H 0.777 -1.243 -1.922; H -0.423 -2.101 -1.196; N 0.651 -0.422 1.676; H 0.710 -1.422 1.823; H 0.151 -0.007 2.450; N 1.147 1.303 -0.632; H 1.622 1.791 0.117; H 0.726 1.983 -1.249"}}, {"species": "NH2", "name": "aminyl radical", "formula": "H2N", "smiles": "[NH2]", "spin": "doublet", "⟨S²⟩_in_ωB97M-V": 0.753}], "run_times": ["search over shapes, conformers and spins, with the learned potential OrbMol-v2, 3 runs (3 to 13 atoms): 13 to 65 s each on 4 vCPUs (AMD EPYC).", "PBE0-D3(BJ) relaxations and vibrations, in the DFT code, 3 runs (3 to 13 atoms): 11 to 225 s each on 4 vCPUs (AMD EPYC).", "single points in four functionals, with PBE0's charges and bond orders, in the DFT code, 3 runs (3 to 13 atoms): 13 to 93 s each on 4 vCPUs (AMD EPYC).", "CCSD(T) in a triple-zeta basis, and MP2 in a quadruple-zeta one, in the DFT code (13 atoms): 62 s on 16 vCPUs (AMD EPYC).", "CCSD(T) in a triple-zeta basis, and MP2 in a quadruple-zeta one, in the DFT code (10 atoms): 169 s on 8 vCPUs (AMD EPYC).", "CCSD(T) in a triple-zeta basis, and MP2 in a quadruple-zeta one, in the DFT code (3 atoms): 6 s on 4 vCPUs (AMD EPYC).", "PBE0-D3(BJ) single points of the two unrelaxed fragments, in the DFT code (10 atoms): 9 s on 4 vCPUs (AMD EPYC)."]}